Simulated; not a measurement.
{"subject": "SnO₂ with Re on 4.17% of the Sn sites (1.1×10²¹ cm⁻³)", "series": ["Dopants on 4.17% of the Sn sites of SnO₂ (1.1×10²¹ cm⁻³)", "Re on Sn in SnO₂"], "host": {"name": "SnO₂", "space_group": "P4_2/mnm", "conventional_vectors_ang": {"a": [4.759, 0.0, 0.0], "b": [0.0, 4.759, 0.0], "c": [0.0, 0.0, 3.201]}, "about": "Its lattice was relaxed beforehand in our DFT code, with r²SCAN.", "conduction_edge_at": "Γ", "valence_edge_at": "Γ"}, "cell": {"about": "One neutral dopant in a periodic cell with the undoped lattice, so the dopants form an ordered array, all of them substitutional, with no pairs, clusters or compensating defects. It doesn't show whether so much can be dissolved, or how much of it would be active in a real sample. In particular, one neutral dopant can't form a negative DX centre by taking another's electron.", "formula": "Sn23O48Re", "nearest_dopants_apart_ang": 9.5, "vectors_ang": [[0.0, 9.519, 0.0], [-9.519, 0.0, 0.0], [4.759, 4.759, 9.603]]}, "structure": {"method": "r²SCAN in VASP 6.6.1 (our patched build), on a k-mesh of 3×3×3, through Γ, with our own optimiser. PBEsol first relaxed 7 starts with no symmetry in a cell of 72 atoms: the dopant on its site, with its neighbours moved out or in, with a bond broken in either of two ways, and shaken. r²SCAN then relaxed the lowest few there, each with the symmetry that it nearly had, and the best once more with no symmetry and a bond stretched. That search was repeated in a cell of 48 atoms, where free electrons cost more, and its best form, if new, was tried too. A form with less symmetry is taken only if it's lower by about 0.03 eV. In r²SCAN, a dopant whose valence differs from the replaced atom's began with a moment, and unless one is given lost it, or was lower without it. A hybrid's own relaxation, which wasn't run, might trap a carrier that this leaves free. On a k-mesh of 4×4×4, shifted off Γ, the best form's forces were large, so it was relaxed again there. The other forms' energies are from before that, on the first mesh.", "known_error": "The search can miss a lower form for a dopant with two or more spare electrons. ", "site": "Sn site, beside 6 O", "point_group": "mmm", "keeps_the_site's_symmetry": true, "dopant's_move_ang": 0.0, "bonds_ang": ["O 2.035", "O 2.035", "O 2.036", "O 2.036", "O 2.036", "O 2.036"], "moment_bohr_magnetons": 2.98, "the_replaced_atom's_bonds_ang": ["O 2.058", "O 2.058", "O 2.067", "O 2.067", "O 2.067", "O 2.067"], "atoms_near_the_dopant_ang": ["Re 0.000 0.000 0.000", "O 1.439 1.439 0.000", "O -1.439 -1.439 0.000", "O -0.908 0.908 1.579", "O -0.909 0.908 -1.579", "O 0.909 -0.908 1.579", "O 0.909 -0.909 -1.579", "Sn 0.000 0.000 -3.206", "Sn 0.000 0.000 3.206", "O -3.306 1.456 0.000", "O -1.456 3.306 0.000", "O 1.455 -3.306 0.000", "O 3.306 -1.455 0.000", "Sn -2.372 2.372 1.596", "Sn -2.372 2.372 -1.596", "Sn 2.372 -2.372 1.596", "Sn 2.372 -2.372 -1.596", "Sn 2.374 2.374 1.599", "Sn 2.374 2.374 -1.599", "Sn -2.374 -2.374 1.599", "Sn -2.374 -2.374 -1.599", "O 1.454 1.454 -3.203", "O -1.454 -1.454 3.203", "O -1.454 -1.454 -3.203", "O 1.454 1.454 3.203"], "other_forms": [{"energy_over_it_eV": 0.44, "site": "Sn site, beside 6 O", "point_group": "mmm", "keeps_the_site's_symmetry": true, "dopant's_move_ang": 0.0, "bonds_ang": ["O 1.968", "O 1.968", "O 2.033", "O 2.033", "O 2.033", "O 2.033"], "moment_bohr_magnetons": 1.07}, {"energy_over_it_eV": 0.73, "site": "Sn site, beside 6 O", "point_group": "mmm", "keeps_the_site's_symmetry": true, "dopant's_move_ang": 0.0, "bonds_ang": ["O 1.942", "O 1.942", "O 2.017", "O 2.017", "O 2.017", "O 2.017"]}]}, "lattice_strain": {"method": "r²SCAN in VASP 6.6.1 (our patched build): the doped cell's stress, less the undoped cell's and corrected for the plane waves' cutoff and the forces left on its atoms, over the host's stiffness. This is the strain that would free the cell, to first order, averaged over the dopant's orientations. It includes the free carriers' own effect. The bands below are at the undoped lattice, and the gap's further change is the undoped host's under this strain, in r²SCAN.", "known_error": "Against measured lattices, for 17 dopants in Si, Ge, diamond, GaAs, GaSb and two oxides, the median error in the strain over the dopants' density was 0.25 Å³, or 9%, with every sign right, which passed our check. In those oxides, Nb's in SrTiO₃ was 1% too large, and Sn's in In₂O₃ 37% too small. It has no layered host.", "mean_linear_strain_percent": -0.053, "by_axis_percent": {"across c": -0.089, "along c": 0.018}, "linear_strain_over_the_dopants'_density_ang3": -0.47, "gap's_further_change_eV": 0.016}, "bands": {"method": "Each method is a self-consistent run in VASP 6.6.1 (our patched build) on the structure above, with a Gaussian smearing of 0.08 eV and no spin–orbit coupling. Our own script unfolds its orbitals by projecting them on the host's Bloch states. A doped cell's band edge is where most of the weight of the host's edge state has gone, so the dopant's own states may lie in the gap beyond it. Where the dopant splits degenerate states, an edge or valley is the mean of those that fold onto one k-point of the cell. Changes are from the same cell with no dopant, and an edge's own shift is against the mean potential at the cores of the host's atoms beyond the dopant's neighbours. A share on an atom is that of the weight within all the atoms' spheres. Carriers count as free where over half of their orbital (or 35%, if that gives a whole number of them) lies on the host's few states nearest the edge, or nearly all on its nearest dozen, and the edge itself holds some. Two filled orbitals that share one such state evenly count as one. The plane waves reach 430 eV, with the PAW files O_GW, Re_pv and Sn_d. The array folds host states near the conduction edge onto each other, and the dopant's self-consistent potential mixes them. The scattering potential is the root-mean-square matrix element between those that first become nearly level, about 1.50 eV from the edge and 0.65 Å⁻¹ apart, times the cell's volume. Where a second band is nearly level at the same wavevector, the mean includes the element with it too, which may be zero by symmetry. In the Born approximation the rate of scattering between them goes as its square. It isn't a mobility, and says nothing of scattering between other states. It's left out where the dopant mixes them strongly with further levels. Levels are from the doped cell's valence edge, and their ranges are over the k-points that were run. The dopant's own are the states with over a quarter of their weight on it, within the energies that were looked at.", "known_error": "Which of a dopant's carriers are bound, and its own levels, weren't checked against measurements, and one dopant in a cell can't be a mixture of charge states. Mo on 6.25% of In₂O₃'s In sites has no free electrons here in HSE06, though measured Mo-doped films have 2 to 5×10²⁰ cm⁻³. In our tests on F in ZnO and Al in Si, a cutoff of 620 eV with finer grids moved the meta-GGAs' change of gap, Fermi level and mass by at most 1%. For Al in 54 atoms of Si, a finer k-mesh moved HSE06's by 3%, 1% and under 1%. The array's shape matters. For 147 dopants in two shapes of cell, scaled to one concentration, r²SCAN's change of gap differed by a median of 0.012 eV (28% of it), and for one in ten by over 0.04 eV, or more than its own size. ", "HSE06, a screened hybrid": {"k_mesh": "2×2×2, shifted off Γ", "spin": "It was started with a moment, and the array's moments are all parallel. An edge's level is the two spins' mean.", "outcome": "It gives no free carriers.", "moment_bohr_magnetons": {"cell": 3.0, "in_the_dopant's_sphere": 2.42, "in_its_neighbours'": 0.18}, "undoped_gap_eV": 2.828, "gap_change_eV": 0.124, "conduction_edge": {"shift_eV": 0.13, "weight_kept_percent": 98, "on_the_dopant_percent": 0.9, "minority_spin_over_majority_eV": 0.023}, "valence_edge": {"shift_eV": 0.007, "weight_kept_percent": 99, "on_the_dopant_percent": 0.0, "minority_spin_over_majority_eV": 0.045}, "gap_between_the_cell's_filled_and_empty_bands_at_the_k_points_run_eV": 1.019, "conduction_band_at_the_level_that_one_electron_for_each_dopant_would_reach": {"slope_over_the_undoped_band's": 0.94, "with_only_the_seven_nearest_put_down_to_the_array": 0.94, "with_the_array's_own_slowing": 0.93, "weight_kept_percent": 97, "on_the_dopant_percent": 0.7, "mostly_in_its_shell": "d", "on_the_replaced_atom_when_undoped_percent": 2.3}, "scattering_potential_for_electrons_eV_ang3": 51.0, "impurity_bands_in_the_gap": [{"spin": "majority", "mean_eV": 0.96, "range_eV": [0.95, 0.97], "filled_percent": 100, "on_the_dopant_percent": 69, "on_its_neighbours_percent": 11, "can_hold_electrons": 1}, {"spin": "majority", "mean_eV": 1.86, "range_eV": [1.79, 1.92], "filled_percent": 100, "on_the_dopant_percent": 66, "on_its_neighbours_percent": 27, "can_hold_electrons": 2}], "dopant's_own_levels": [{"shell": "d", "lies": "in the gap", "spin": "majority", "mean_eV": 0.96, "range_eV": [0.96, 0.97], "filled_percent": 100, "on_the_dopant_percent": 69}, {"shell": "d", "lies": "in the gap", "spin": "majority", "mean_eV": 1.86, "range_eV": [1.79, 1.92], "filled_percent": 100, "on_the_dopant_percent": 66}, {"shell": "d", "lies": "in the conduction band", "spin": "minority", "mean_eV": 4.74, "range_eV": [4.66, 4.77], "filled_percent": 0, "on_the_dopant_percent": 67}, {"shell": "d", "lies": "in the conduction band", "spin": "minority", "mean_eV": 5.63, "range_eV": [5.44, 5.78], "filled_percent": 0, "on_the_dopant_percent": 73}], "energies_looked_at_eV": [-1.2, 6.5], "notes": ["The cell's own gap is narrower than that between these edges, since other states lie between them."]}, "r²SCAN, a meta-GGA": {"k_mesh": "4×4×4, shifted off Γ", "spin": "It was started with a moment, and the array's moments are all parallel. An edge's level is the two spins' mean.", "outcome": "It gives no free carriers.", "moment_bohr_magnetons": {"cell": 2.98, "in_the_dopant's_sphere": 2.36, "in_its_neighbours'": 0.23}, "undoped_gap_eV": 1.787, "gap_change_eV": 0.125, "conduction_edge": {"shift_eV": 0.125, "weight_kept_percent": 97, "on_the_dopant_percent": 1.2, "minority_spin_over_majority_eV": 0.023}, "valence_edge": {"shift_eV": 0.0, "weight_kept_percent": 100, "on_the_dopant_percent": 0.0, "minority_spin_over_majority_eV": 0.031}, "gap_between_the_cell's_filled_and_empty_bands_at_the_k_points_run_eV": -0.015, "conduction_band_at_the_level_that_one_electron_for_each_dopant_would_reach": {"slope_over_the_undoped_band's": 0.94, "with_only_the_seven_nearest_put_down_to_the_array": 0.94, "with_the_array's_own_slowing": 0.92, "weight_kept_percent": 96, "on_the_dopant_percent": 0.8, "mostly_in_its_shell": "d", "on_the_replaced_atom_when_undoped_percent": 2.2}, "impurity_bands_in_the_gap": [{"spin": "majority", "mean_eV": 0.83, "range_eV": [0.83, 0.83], "filled_percent": 100, "on_the_dopant_percent": 71, "on_its_neighbours_percent": 10, "can_hold_electrons": 1}, {"spin": "majority", "mean_eV": 1.74, "range_eV": [1.72, 1.76], "filled_percent": 100, "on_the_dopant_percent": 66, "on_its_neighbours_percent": 24, "can_hold_electrons": 1}], "dopant's_own_levels": [{"shell": "d", "lies": "in the gap", "spin": "majority", "mean_eV": 0.83, "range_eV": [0.83, 0.83], "filled_percent": 100, "on_the_dopant_percent": 71}, {"shell": "d", "lies": "in the gap", "spin": "majority", "mean_eV": 1.82, "range_eV": [1.72, 1.92], "filled_percent": 99, "on_the_dopant_percent": 67}, {"shell": "d", "lies": "in the conduction band", "spin": "minority", "mean_eV": 3.44, "range_eV": [3.24, 3.55], "filled_percent": 0, "on_the_dopant_percent": 67}, {"shell": "d", "lies": "in the conduction band", "spin": "minority", "mean_eV": 4.27, "range_eV": [3.9, 4.48], "filled_percent": 0, "on_the_dopant_percent": 65}], "energies_looked_at_eV": [-1.2, 5.4], "notes": ["The cell's own gap is negative, as its filled and empty bands overlap."]}, "TASK, a meta-GGA made for band gaps": {"k_mesh": "4×4×4, shifted off Γ", "spin": "It was started with a moment, and the array's moments are all parallel. An edge's level is the two spins' mean.", "outcome": "It gives no free carriers.", "moment_bohr_magnetons": {"cell": 3.0, "in_the_dopant's_sphere": 2.6, "in_its_neighbours'": 0.07}, "undoped_gap_eV": 2.653, "gap_change_eV": 0.12, "conduction_edge": {"shift_eV": 0.124, "weight_kept_percent": 97, "on_the_dopant_percent": 0.9, "minority_spin_over_majority_eV": 0.041}, "valence_edge": {"shift_eV": 0.004, "weight_kept_percent": 100, "on_the_dopant_percent": 0.0, "minority_spin_over_majority_eV": 0.02}, "gap_between_the_cell's_filled_and_empty_bands_at_the_k_points_run_eV": 0.811, "conduction_band_at_the_level_that_one_electron_for_each_dopant_would_reach": {"slope_over_the_undoped_band's": 0.93, "with_only_the_seven_nearest_put_down_to_the_array": 0.93, "with_the_array's_own_slowing": 0.91, "weight_kept_percent": 96, "on_the_dopant_percent": 1.0, "mostly_in_its_shell": "d", "on_the_replaced_atom_when_undoped_percent": 2.3}, "scattering_potential_for_electrons_eV_ang3": 48.0, "impurity_bands_in_the_gap": [{"spin": "majority", "mean_eV": 0.84, "range_eV": [0.84, 0.85], "filled_percent": 100, "on_the_dopant_percent": 71, "on_its_neighbours_percent": 12, "can_hold_electrons": 1}, {"spin": "majority", "mean_eV": 1.87, "range_eV": [1.8, 1.94], "filled_percent": 100, "on_the_dopant_percent": 66, "on_its_neighbours_percent": 27, "can_hold_electrons": 2}], "dopant's_own_levels": [{"shell": "d", "lies": "in the gap", "spin": "majority", "mean_eV": 0.84, "range_eV": [0.84, 0.85], "filled_percent": 100, "on_the_dopant_percent": 71}, {"shell": "d", "lies": "in the gap", "spin": "majority", "mean_eV": 1.87, "range_eV": [1.8, 1.94], "filled_percent": 100, "on_the_dopant_percent": 66}, {"shell": "d", "lies": "in the conduction band", "spin": "minority", "mean_eV": 4.99, "range_eV": [4.31, 5.53], "filled_percent": 0, "on_the_dopant_percent": 65}, {"shell": "d", "lies": "in the conduction band", "spin": "majority", "mean_eV": 6.05, "range_eV": [5.83, 6.36], "filled_percent": 0, "on_the_dopant_percent": 35}], "energies_looked_at_eV": [-1.2, 6.3], "notes": ["The cell's own gap is narrower than that between these edges, since other states lie between them."]}, "LAK, a meta-GGA made for gaps and bonding": {"k_mesh": "4×4×4, shifted off Γ", "spin": "It was started with a moment, and the array's moments are all parallel. An edge's level is the two spins' mean.", "outcome": "It gives no free carriers.", "moment_bohr_magnetons": {"cell": 3.0, "in_the_dopant's_sphere": 2.45, "in_its_neighbours'": 0.22}, "undoped_gap_eV": 2.197, "gap_change_eV": 0.114, "conduction_edge": {"shift_eV": 0.119, "weight_kept_percent": 98, "on_the_dopant_percent": 1.0, "minority_spin_over_majority_eV": 0.025}, "valence_edge": {"shift_eV": 0.005, "weight_kept_percent": 100, "on_the_dopant_percent": 0.0, "minority_spin_over_majority_eV": 0.03}, "gap_between_the_cell's_filled_and_empty_bands_at_the_k_points_run_eV": 0.481, "conduction_band_at_the_level_that_one_electron_for_each_dopant_would_reach": {"slope_over_the_undoped_band's": 0.94, "with_only_the_seven_nearest_put_down_to_the_array": 0.94, "with_the_array's_own_slowing": 0.93, "weight_kept_percent": 97, "on_the_dopant_percent": 0.7, "mostly_in_its_shell": "d", "on_the_replaced_atom_when_undoped_percent": 2.3}, "scattering_potential_for_electrons_eV_ang3": 48.0, "impurity_bands_in_the_gap": [{"spin": "majority", "mean_eV": 0.73, "range_eV": [0.72, 0.73], "filled_percent": 100, "on_the_dopant_percent": 71, "on_its_neighbours_percent": 11, "can_hold_electrons": 1}, {"spin": "majority", "mean_eV": 1.72, "range_eV": [1.62, 1.82], "filled_percent": 100, "on_the_dopant_percent": 66, "on_its_neighbours_percent": 27, "can_hold_electrons": 2}], "dopant's_own_levels": [{"shell": "d", "lies": "in the gap", "spin": "majority", "mean_eV": 0.73, "range_eV": [0.72, 0.73], "filled_percent": 100, "on_the_dopant_percent": 71}, {"shell": "d", "lies": "in the gap", "spin": "majority", "mean_eV": 1.72, "range_eV": [1.62, 1.82], "filled_percent": 100, "on_the_dopant_percent": 66}, {"shell": "d", "lies": "in the conduction band", "spin": "minority", "mean_eV": 4.03, "range_eV": [3.87, 4.11], "filled_percent": 0, "on_the_dopant_percent": 64}, {"shell": "d", "lies": "in the conduction band", "spin": "minority", "mean_eV": 4.87, "range_eV": [4.44, 5.14], "filled_percent": 0, "on_the_dopant_percent": 64}], "energies_looked_at_eV": [-1.2, 5.8], "notes": ["The cell's own gap is narrower than that between these edges, since other states lie between them."]}, "agreement": "The methods agree on the number of free carriers. At the undoped lattice the gap widens in HSE06, r²SCAN, TASK and LAK."}, "run_times": ["PBEsol relaxation of a doped cell in VASP, 7 runs (72 atoms): 357 to 982 s each on 16 vCPUs (AMD EPYC).", "r²SCAN relaxation of a doped cell in VASP, 9 runs (48 to 72 atoms): 819 to 5,870 s each on 32 vCPUs (AMD EPYC, Intel Xeon).", "PBEsol relaxation of a doped cell in VASP, 7 runs (48 atoms): 175 to 693 s each on 8 vCPUs (AMD EPYC).", "r²SCAN relaxation of a doped cell in VASP (48 atoms): 1,137 s on 16 vCPUs (AMD EPYC).", "r²SCAN stress of the doped cell in VASP, 2 runs (72 atoms): 2,428 to 2,768 s each on 32 vCPUs (AMD EPYC).", "r²SCAN stress of the undoped cell in VASP (72 atoms): 1,057 s on 32 vCPUs (AMD EPYC).", "r²SCAN bands of the doped cell in VASP (72 atoms): 2,202 s on 32 vCPUs (AMD EPYC).", "r²SCAN bands of the undoped cell in VASP (72 atoms): 1,164 s on 32 vCPUs (AMD EPYC).", "TASK bands of the doped cell in VASP (72 atoms): 1,643 s on 32 vCPUs (Intel Xeon).", "TASK bands of the undoped cell in VASP (72 atoms): 666 s on 32 vCPUs (AMD EPYC).", "LAK bands of the doped cell in VASP (72 atoms): 1,132 s on 32 vCPUs (Intel Xeon).", "LAK bands of the undoped cell in VASP (72 atoms): 1,071 s on 32 vCPUs (Intel Xeon).", "HSE06 bands of the doped cell in VASP (72 atoms): 41,009 s on 32 vCPUs (AMD EPYC).", "HSE06 bands of the undoped cell in VASP (72 atoms): 6,934 s on 32 vCPUs (AMD EPYC)."]}